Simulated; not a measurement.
{"formula": "Rb2MgHgF6", "space_group": "Fm-3m", "property": "refractive index and optical absorption", "method": {"name": "r²SCAN by independent particles, moved to HSE06's gap, without excitons, local fields, phonons or spin–orbit coupling", "program": "dft", "known_error": "In our tests on 54 crystals with direct gaps over 1.2 eV, it missed the refractive index measured below the gap by 3% on average, while Abbe numbers were about a quarter too high, and absorption near the edge was often only half the measured."}, "notes": ["If p, d or f levels of Hg form a band edge, spin–orbit coupling mixes them, which can brighten a weak or forbidden transition, though not one that parity forbids.", "The onsets rest on HSE06's gap, which is too narrow in such halides, and leave out excitons, which lower a real edge and so take back part of that error. In our tests on five, that gap lay from 1.5 eV under the measured edge of absorption to 0.3 above it.", "The remaining notes are on the crystal's structure and ground state.", "The gap of a halide in r²SCAN is typically 25 to 35% too narrow, by our tests.", "With spin–orbit coupling a gap in r²SCAN is usually too narrow, so it needn't be nearer the real one than the gap without."], "caution": "Some of these results are doubtful; see the notes after them.", "values": {"refractive_index_at_long_wavelengths": 1.52, "electronic_permittivity": 2.31, "refractive_index_at_589_nm": 1.53, "abbe_number": 67, "onset_of_direct_absorption_at_1_per_μm_eV": 6.05, "onset_above_band_gap_eV": 0.9, "onset_of_direct_absorption_at_10_per_μm_eV": 6.48, "direct_absorption_at_589_nm_per_μm": 0, "efficiency_of_an_ideal_solar_cell_0.5_μm_thick_by_direct_absorption_percent": 0.0}, "structure": {"cell": {"a": 8.562}, "sites": [["Rb", "8c", 0.25, 0.25, 0.25], ["Mg", "4a", 0, 0, 0], ["Hg", "4b", 0.5, 0.5, 0.5], ["F", "24e", 0.2323, 0, 0]], "relaxed_in": "r²SCAN", "starting_structure": "a calculated one from the Alexandria database"}, "ground_state": {"method": "r²SCAN", "program": "dft", "energy_above_hull_meV_per_atom": 0, "magnetic_order": "none"}, "notes_on_the_results": {"notes": ["Every transition is moved up by 1.36 eV, which makes the least direct gap 5.15 eV, as in HSE06. That is also its band gap.", "The transition across r²SCAN's least direct gap, at Γ, is forbidden or nearly so: its Kane energy 2|p|²/m is under 0.01 eV. The first transition at that point whose mean Kane energy is 1 eV or more lies 1.15 eV higher.", "Direct absorption that is under 1 per μm, but can still matter in a thick piece, begins at the least direct gap of 5.15 eV.", "Up to 12 eV, the mean ε₂, smoothed by 0.1 eV, has peaks of 1.1 at 7.1 eV, 1.4 at 8.5 eV, 1.1 at 10.2 eV and 1.3 at 11.8 eV.", "Spin–orbit coupling, which is left out, narrows the least direct gap by 0.11 eV, and may move the onsets by as much."]}, "run_times": {"this_property": ["HSE06 single point with band energies (10 atoms, 3×3×3 k-mesh, bands at 3 k-points): 7 s on 16 vCPUs (Intel Xeon).", "r²SCAN single point with independent-particle optics (10 atoms, 5×5×5 k-mesh, 78 bands, k·p interpolation between the k-points): 38 s on 4 vCPUs (Intel Xeon).", "r²SCAN single point with independent-particle optics (10 atoms, 5×5×5 k-mesh, 1 k-point for the optics, 19 empty bands): 7 s on 4 vCPUs (Intel Xeon).", "Together these used 4.9 vCPU-minutes."]}}